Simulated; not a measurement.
{"formula": "Ca2Rh4AgSb3", "space_group": "P-4m2", "property": "electric field gradients and quadrupole couplings", "method": {"name": "r²SCAN", "program": "dft", "known_error": "In our tests on 74 crystals, 83 quadrupole couplings of various elements lay typically 10% from the measured ones, and within 25% four times in five, though small ones can be far off."}, "notes": ["The gradients are for atoms at rest. Vzz is the tensor's principal value of largest size. A coupling is the size of eQVzz/h, for the isotope's tabulated quadrupole moment Q (Stone, IAEA, INDC(NDS)-0833, 2021). A site's number counts its element's sites in the structure's order.", "Spin–orbit coupling is left out, which can move the gradients at and beside Sb. In our tests it moved some heavy elements' by next to nothing, and Bi's in Bi₂Se₃ by over half."], "caution": "Some of these results are doubtful; see the notes after them.", "structure": {"cell": {"a": 4.308, "c": 11.105}, "sites": [["Ca", "2g", 0, 0.5, 0.2601], ["Rh", "1a", 0, 0, 0], ["Rh", "1b", 0.5, 0.5, 0], ["Rh", "2g", 0, 0.5, 0.6404], ["Ag", "1c", 0.5, 0.5, 0.5], ["Sb", "1d", 0, 0, 0.5], ["Sb", "2g", 0, 0.5, 0.8672]], "relaxed_in": "r²SCAN", "starting_structure": "a calculated one from the Alexandria database"}, "values": {"sites": {"Ca": {"Vzz_1e21_V_per_m2": 1.29, "asymmetry": 0.13, "isotope": "43Ca", "quadrupole_coupling_size_MHz": 1.28, "highest_NQR_line_MHz": 0.273}, "Rh1": {"Vzz_1e21_V_per_m2": -0.46, "asymmetry": 0.0}, "Rh2": {"Vzz_1e21_V_per_m2": 0.63, "asymmetry": 0.0}, "Rh3": {"Vzz_1e21_V_per_m2": 1.9, "asymmetry": 0.2}, "Ag": {"Vzz_1e21_V_per_m2": 0.55, "asymmetry": 0.0}, "Sb1": {"Vzz_1e21_V_per_m2": -8.14, "asymmetry": 0.0, "Vzz_axis": "along c", "isotope": "121Sb", "quadrupole_coupling_size_MHz": 107, "highest_NQR_line_MHz": 32.1}, "Sb2": {"Vzz_1e21_V_per_m2": -11.8, "asymmetry": 0.2, "Vzz_axis": "along c (towards a neighbouring Rh)", "isotope": "121Sb", "quadrupole_coupling_size_MHz": 155, "highest_NQR_line_MHz": 46.1}}}, "ground_state": {"method": "r²SCAN", "program": "dft", "energy_above_hull_meV_per_atom": 62, "magnetic_order": "none"}, "notes_on_the_results": {"notes": ["By Löwdin's projections, Sb1's p orbital along the axis of Vzz holds 1.23 electrons, and the two across it 1.17 each on average; Sb2's p orbital along the axis of Vzz holds 1.17 electrons, and the two across it 1.15 each on average. These counts move charge from anions to cations, so they compare only between sites with like neighbours, and to about 0.03 electron. In our tests an imbalance of under 0.2 electron followed the gradient poorly.", "At Ca, Rh1, Rh2, Rh3 and Ag, a coarser mesh of k-points may change the gradient by up to a quarter, or by 0.04 × 10²¹ V/m² where it is small."]}, "run_times": {"this_property": ["r²SCAN single point with electric field gradients, 2 runs (10 atoms): 15 s (968 k-points) and 30 s (1,960 k-points) on 16 vCPUs (AMD EPYC).", "r²SCAN single point (10 atoms, 432 k-points): 40 s on 4 vCPUs (AMD EPYC).", "Together these used 15 vCPU-minutes."]}}